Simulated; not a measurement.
{"formula": "C3H16N2O8P2", "space_group": "C2/c", "property": "band gap", "method": {"name": "HSE06, without phonons or spin–orbit coupling, but for the values that name the coupling", "program": "dft", "known_error": "In our tests on crystals of molecules or rare-gas atoms, HSE06's gap was 2 to 4.6 eV narrower than our G₀W₀'s and 3.8 narrower than one measured band gap, though 0.3 above one edge of absorption."}, "notes": ["Coordinates of k are in the reciprocal axes of the conventional cell."], "values": {"band_gap_eV": 7.69, "gap_type": "indirect", "valence_top_at": "zone-boundary point k = (0.5, 0.5, 0)", "conduction_bottom_at": "Γ", "least_direct_gap_eV": 7.75, "least_direct_gap_at": "Γ", "band_gap_with_spin_orbit_eV": 7.69}, "structure": {"cell": {"a": 18.473, "b": 4.474, "c": 14.645, "beta": 127.13}, "sites": [["C", "4e", 0, 0.1393, 0.25], ["C", "8f", 0.0835, 0.3304, 0.2972], ["H", "8f", -0.009, 0.2223, 0.943], ["H", "8f", 0.0118, -0.0046, 0.3182], ["H", "8f", 0.0751, 0.4702, 0.2303], ["H", "8f", 0.0974, 0.4725, 0.3666], ["H", "8f", 0.1566, 0.3896, 0.6498], ["H", "8f", 0.1576, 0.0146, 0.2803], ["H", "8f", 0.177, 0.0106, 0.4104], ["H", "8f", 0.2215, 0.2797, 0.3786], ["P", "8f", 0.1374, 0.1575, 0.0776], ["O", "8f", 0.0506, 0.3148, 0.9706], ["O", "8f", 0.1072, 0.084, 0.6222], ["O", "8f", 0.1881, 0.4099, 0.1711], ["O", "8f", 0.1976, 0.048, 0.0477], ["N", "8f", 0.1649, 0.1411, 0.3441]], "relaxed_in": "r²SCAN+rVV10", "starting_structure": "a measured one from the Crystallography Open Database"}, "ground_state": {"method": "r²SCAN+rVV10", "program": "dft", "energy_above_hull_meV_per_atom": 39, "band_gap_eV": 6.36, "magnetic_order": "none"}, "notes_on_the_results": {"notes": ["Spin–orbit coupling doesn't change the gap in r²SCAN on this structure, and so is taken not to change HSE06's."]}, "run_times": {"this_property": ["HSE06 single point with band energies (62 atoms, 24 k-points, bands at 3 k-points): 24 s on 32 vCPUs (AMD EPYC).", "r²SCAN single point, 2 runs (62 atoms): 8 s (20 k-points) and 11 s (80 k-points) on 16 vCPUs (AMD EPYC).", "r²SCAN single point with band energies, 2 runs (62 atoms, 20 k-points): 10 s (bands at 35 k-points) and 16 s (bands at 62 k-points) on 16 vCPUs (AMD EPYC).", "r²SCAN+SOC single point with band energies (62 atoms, 20 k-points, with a search for the band edges over many further k-points): 20 s on 16 vCPUs (AMD EPYC).", "Together these used 30 vCPU-minutes.", "Of these, the runs added for a study of the band edges with spin–orbit coupling (methods run: r²SCAN, r²SCAN+SOC) used 17 vCPU-minutes.", "A calculation may also rest on runs that weren't added for it."]}}